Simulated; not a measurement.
{"step": "CHCCH* + O* → CHCC* + OH*", "face": "Mo(111)", "about": "Part of a network of reactions for the thermal atomic layer deposition of Mo on itself. The slab was cut from the crystal at rev-vdW-DF2's lattice (a = 3.149 Å), and is 9.7 Å thick, with its lowest 50% of atoms held. In rev-vdW-DF2 its surface energy is 8% above that of the lowest face that was tried, (110). In rev-vdW-DF2's tests of this slab with Cl, CO and an adatom, a finer k-mesh than the energies' moved an energy of adsorption by up to 0.03 eV (1.5%), a wider cell (where the site was the same) by 0.010 eV (0.6%), and more held layers by 0.06 eV (3.7%), where the percentages are of those energies' mean size.", "method": "Plane-wave PAW DFT in our DFT code. rev-vdW-DF2 made the structures and vibrations, from starts that learned potentials proposed, and r²SCAN+rVV10, optB88-vdW and RPBE are single points on those structures. optB88-vdW is close kin to rev-vdW-DF2, so their agreement shows little, and RPBE has no dispersion, so it binds large fragments too weakly. A star marks what is adsorbed. Each fragment is alone in its cell on a clean face, where a film that grows is crowded and rough. Energies are electronic, with no zero-point energy unless they say so. The slab is Mo84, with its lowest 42 atoms held, in a cell of 1.20 nm² by 25 Å, with a dipole correction. Its k-mesh is 2×2 shifted for structures and 3×3 shifted for energies, which are extrapolated from a Gaussian smearing of 0.2 eV. Each energy had a search for lower electronic states. rev-vdW-DF2's also tested for a magnet, and the other methods have spin only where it found one. Wavenumbers are with the slab held still, so by the reduced mass the stretch of a bond to one of its atoms is too low, by up to about half where that atom is much the lighter. Reactants and products are each at their lowest found, and apart, from runs that aren't among those timed here. Atoms count as bonded within 1.22 times the sum of their covalent radii plus 0.1 Å, and hollows of different stacking aren't told apart.", "search": "The learned potential PET-MAD began 18 scans and 40 guesses with the bonds half made, and refined the lowest, which it also tried at 24 other places. Another learned potential climbed from 32 copies of the lowest tops. DFT tried 2 of the lowest paths, and a lower one may exist. Moves between sites and conformers are taken to be faster than the step. One calculator jumped between all these structures, which is the likely cause of any warning on its trajectory's energy.", "known_errors": ["Against 15 barriers of small molecules on Ru, Rh, Ir and NiAl, derived from measurements (three are those of functionals that match molecular beams, one of them RPBE), the mean absolute error was 0.41 eV (46% of the mean size) in rev-vdW-DF2, 0.50 (55%) in r²SCAN+rVV10, 0.35 (39%) in optB88-vdW and 0.16 (18%) in RPBE. On average rev-vdW-DF2 put the 7 from the gas 0.56 eV (77%) too low, the 5 splittings on the surface 0.29 eV (31%) too low and the 3 recombinations 0.28 eV (22%) too high. In rev-vdW-DF2, 29 differences between them of over 0.2 eV (0.87 on average) were 58% off, and 86% had the right sign. So rev-vdW-DF2 missed our pass mark (0.2 eV and 25%, with differences under 50% off and 85% right in sign). RPBE met it. Trends between faces are barely tested. No measured case had a halogen, a precursor or a large ligand, or was on Mo or a silicide.", "A random 162 steps were searched again on PET-MAD alone, about three times as hard and from another seed. In rev-vdW-DF2 its top was over 0.1 eV lower (about 14% of a typical barrier) in 24, and that much higher in 11. Only 10 of the lower ones were converged saddles that lead to the products, and those were at most 0.5 eV lower.", "As a test of the program alone, VASP made r²SCAN+rVV10 single points on the same structures for 1099 steps of smaller fragments without spin. Its barriers differed from our DFT code's by a mean 0.004 eV (0.6% of their mean size), and by at most 0.03."], "outcome": "The top is a saddle that was converged on DFT's forces, with a negative curvature along its mode. DFT relaxations from its two sides gave the structures before and after it. Those could stop at 0.05 eV/Å, so either may be a shelf and no true minimum.", "top_above_the_reactants_eV": {"rev-vdW-DF2": 1.27, "r²SCAN+rVV10": 1.27, "optB88-vdW": 1.35, "RPBE": 1.22, "range": "0.13 eV, 10% of their mean size (0.08 eV without RPBE)"}, "reaction_energy_eV": {"rev-vdW-DF2": 0.37, "r²SCAN+rVV10": 0.26, "optB88-vdW": 0.38, "RPBE": 0.19, "range": "0.19 eV, 63% of their mean size (0.12 eV without RPBE)", "signs": "agree"}, "rates": {"about": "By transition-state theory, at kT/h over the highest in free energy of the top and the two sides, with no tunnelling, diffusion or count of equivalent paths. Where two fragments meet, a constant is per site, and is to be multiplied by both coverages. The adsorbate's atoms vibrate harmonically on a rigid slab, with imaginary modes and those under 50 cm⁻¹ raised to that, which understates the entropy of what is loosely bound.", "°C": [200, 300, 400], "forward": {"rev-vdW-DF2_zero_point_change_to_the_top_eV": -0.15, "rev-vdW-DF2_prefactor_over_the_top_at_300_°C_per_s": "1.1e+13", "log10_rate_constant_per_s": {"rev-vdW-DF2": [1.0, 3.2, 4.7], "r²SCAN+rVV10": [1.1, 3.2, 4.7], "optB88-vdW": [0.1, 2.4, 4.1], "RPBE": [1.6, 3.7, 5.1], "range": [1.5, 1.3, 1.0], "range_without_RPBE": [1.0, 0.8, 0.6]}}, "backward": {"rev-vdW-DF2_zero_point_change_to_the_top_eV": -0.13, "rev-vdW-DF2_prefactor_over_the_top_at_300_°C_per_s": "1.9e+12", "log10_rate_constant_per_s": {"rev-vdW-DF2": [4.1, 5.5, 6.5], "r²SCAN+rVV10": [3.0, 4.6, 5.7], "optB88-vdW": [3.3, 4.8, 5.9], "RPBE": [2.7, 4.3, 5.5], "range": [1.4, 1.2, 1.0], "range_without_RPBE": [1.1, 0.9, 0.8]}}}, "in_rev-vdW-DF2": {"apart": {"CHCCH*": "C to 3 Mo (×2); C to 4 Mo", "O*": "O to 4 Mo", "CHCC*": "C to 4 Mo (×2); C to 2 Mo", "OH*": "O to 2 Mo"}, "along_the_path": {"before": {"eV_against_the_top_on_the_structures_mesh": -1.15, "parting_C1–H2_Å": 1.12, "forming_H2–O6_Å": 4.31, "bonded": "C to 4 Mo (×2); C to 2 Mo; O to 4 Mo"}, "top": {"eV_against_the_top_on_the_structures_mesh": 0.0, "parting_C1–H2_Å": 1.41, "forming_H2–O6_Å": 1.37, "bonded": "C to 4 Mo (×2); H to 1 Mo; C to 2 Mo; O to 2 Mo"}, "after": {"eV_against_the_top_on_the_structures_mesh": -0.87, "parting_C1–H2_Å": 2.92, "forming_H2–O6_Å": 0.98, "bonded": "C to 4 Mo (×2); C to 2 Mo; O to 2 Mo"}}, "at_the_top": {"bonds_to_the_slab_Å": {"C1–Mo(s)": [2.18, 2.27, 2.29, 2.5], "H2–Mo(s)": [2.17], "C3–Mo(s)": [2.19, 2.28, 2.33, 2.43], "C4–Mo(s)": [2.15, 2.19], "O6–Mo(s)": [2.01, 2.07]}, "own_bonds_Å": {"C1–C3": 1.43, "C3–C4": 1.41, "C4–H5": 1.09}, "bader_charge_e": -2.52, "bader_charges_e": {"C1": -0.8, "H2": 0.31, "C3": -0.6, "C4": -0.47, "H5": 0.07, "O6": -1.04}, "work_function_eV": {"clean": 4.27, "with_it": 4.28}, "d_band_centre_of_the_bonded_atoms_when_clean_eV": -0.17, "largest_move_of_a_slab_atom_Å": 0.21, "wavenumbers_cm-1": "1431i 208 247 281 312 324 433 453 479 526 560 611 858 903 1110 1219 1328 3050", "structure_Å": "C1 0.00 0.00 0.64; H2 0.70 -1.07 1.22; C3 1.18 0.81 0.66; C4 2.37 1.22 1.29; H5 2.48 1.48 2.34; O6 1.89 -1.75 1.18; Mo(s) 0.81 -0.01 -1.48; Mo(s) -1.83 0.49 -0.65; Mo(s) -0.92 -1.89 0.05; Mo(s) -0.17 2.43 0.05; Mo(s) 2.55 2.02 -0.70; Mo(s) 3.16 -0.49 0.16; Mo(s) 1.68 -2.54 -0.65"}}, "run_times": ["a search for a fragment's poses with the learned potential PET-MAD (89 atoms): 432 s on 16 vCPUs (Intel Xeon).", "a search for a step's saddles with the learned potential PET-MAD (90 atoms): 1,763 s on 16 vCPUs (AMD EPYC).", "rev-vdW-DF2 search for a saddle and its ends in our DFT code, with the learned potential PET-MAD choosing the steps (90 atoms): 896 s on 16 vCPUs (AMD EPYC).", "rev-vdW-DF2 relaxation of a slab in our DFT code (84 atoms): 71 s on 16 vCPUs (Intel Xeon).", "rev-vdW-DF2 single point on a slab in our DFT code, with a search for lower electronic states, 3 runs (84 to 90 atoms): 55 to 929 s each on 16 vCPUs (AMD EPYC, Intel Xeon).", "r²SCAN+rVV10 single point on a slab in our DFT code, with a search for lower electronic states, 2 runs (84 to 90 atoms): 183 to 742 s each on 16 vCPUs (AMD EPYC, Intel Xeon).", "optB88-vdW single point on a slab in our DFT code, with a search for lower electronic states, 2 runs (84 to 90 atoms): 81 to 103 s each on 16 vCPUs (Intel Xeon).", "RPBE single point on a slab in our DFT code, with a search for lower electronic states, 2 runs (84 to 90 atoms): 168 to 227 s each on 16 vCPUs (Intel Xeon).", "searches for saddles and their ends with a learned potential, and not DFT (90 atoms): 6 s on one shared H100.", "rev-vdW-DF2 force constants of an adsorbate by finite differences in our DFT code (90 atoms): 1,123 s on 16 vCPUs (Intel Xeon)."]}